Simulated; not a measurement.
{"film": "amorphous In–Ga–Zn oxide (In:Ga:Zn = 2:3:1)", "defect": "one added H", "series": "Added H atoms in amorphous In–Ga–Zn oxide (In:Ga:Zn = 2:3:1), from site to site", "method": "Plane-wave PAW DFT in our DFT code, at the one k-point (¼, ¼, ¼) and at the film's own fixed lattice. r²SCAN found the structures, with the middle of a smooth cutoff at 330 eV in the searches and then at 540 eV. HSE06, DD-PBE0 and HISS are single points at those structures, at 510 eV. DD-PBE0 has 1/ε∞ = 0.282 of exact exchange, by the film's calculated ε∞, and HISS is a double range-separated hybrid. An even number of electrons was relaxed without spin, and then tested for a lower magnetic state in r²SCAN, but in the hybrids only at saddles with a narrow gap. \"HSE06, relaxed\" is no single point, but has each structure converged again in HSE06. At each charge DFT relaxed starting structures about the site, and for a full shell that stayed there a learned potential proposed more. The lowest form at the site was taken, which needn't be the lowest in the cell. Where hops were searched, it then settled, step by step, into any lower minimum that it reaches with its electrons kept, either over less than 0.2 eV or, if that minimum is no hop away, by a way no higher than its lowest hop. Values are for the settled form unless they say otherwise. H was searched throughout one sphere, of radius 3.5 Å about an O, so its forms lie at different places. At +1 it's a hydroxyl. At −1 it was searched as H⁻ on metal, and separately as a hydroxyl beside two electrons that metals trap within 4.2 Å of the H, and a level takes the lower of those in each method unless it says otherwise. That second search mostly began by drawing two metals together as the O between them made way. It had no learned potential, hops or settling, so how fast its form arises is unknown, and charge 0 wasn't started from it. A formation energy has the Fermi level at the conduction edge, counts O from ½O₂ and H from ½H₂ at rest, and has Kumagai and Oba's correction for a charge's images. A level (q/q′) is the Fermi level at which those charges tie. Levels are counted from the same method's conduction edge in the perfect cell, with its atoms at rest, so a negative one is in the gap and a positive one in the band. That edge is at Γ, from a 2×2×2 mesh. Electrons that spread over more than a quarter of the atoms are the band's, and give no value. Atoms' shares and charges, lengths and harmonic wavenumbers are r²SCAN's. A free energy adds the ideal gas and three modes for each atom that comes or goes, and no other change in the film's vibrations or edges. To see whether the glass itself had relaxed, each full shell's form was undone, with any missing O put back in the best of up to 25 holes. A form one hop away wasn't, and may include such a gain. It's the end of one of the lowest few hops, and others may end lower. In, Ga and Zn count as bonded to O within 2.65, 2.35 and 2.5 Å, and to H within 2.45, 2.2 and 2.25. A bond to O is broken or made if it passes that by 0.15 Å on both sides. Coordinates are in Å from the O, the vacant site, the H or the middle of two H.", "film's_making": "The film is modelled by 8 cubic, periodic and stoichiometric cells of 174 atoms, with no surface and no hydrogen of their own. A learned potential cooled each from a melt, at 10 K/ps from 1,900 to 700 K, at no pressure. r²SCAN relaxed the cells to zero pressure, though a cube keeps a shear stress of about 1 GPa, and aged them: it put a vacancy (neutral, and +2) or a proton at each O, or a hydride beside each metal atom, relaxed, undid that and relaxed again, and kept any form that was over 0.04 eV lower with no O–O or metal–metal bond. A wider search can still find lower ones. A sputtered or ALD film isn't made so, and its structure may differ.", "known_errors": "At 34 sites r²SCAN's search was repeated with twice the effort and another seed. Of their 60 forms, 49 kept their energy within 0.05 eV. Seven came out lower, by up to 0.4 eV (about 30% of r²SCAN's gap), and four higher, by up to 0.75. Forms in five compositions were relaxed again in cells eight times as large, in r²SCAN at the lower cutoff and with no new search. Some bare vacancies then gave their electrons to the band, and fell by 0.4 to 1.5 eV (30% of r²SCAN's gap or more), so the small cell can hold forms that a film wouldn't. They were all three neutral ones whose filled level lay within 0.3 eV of the conduction edge, three of 13 from there to 0.7, and seven of nine at +1 within 0.6, but none of 13 deeper forms. With electrons kept at the defect, 39 levels moved by 0.05 eV (root mean square; 4% of that gap), and 81 formation energies by 0.06, but 20 others, in which more than five atoms move over 0.5 Å, by 0.18 (15%). At the same structures, 16 r²SCAN levels differed in VASP by 0.04 eV, and 40 formation energies by 0.07 (root mean squares; 3 and 5% of the gap). From each method's conduction edge, 29 levels lay on average 0.57 eV higher in r²SCAN than in the RPA with G₀W₀'s edge, and 0.40 higher in HSE06 (19 and 14% of G₀W₀'s gap). DD-PBE0's and HISS's differed from the RPA's by 2 and 5% of it (root mean squares), though their gaps are 17% wider. Those tests were made before the hydroxyl was searched at −1. With about twice the starts its energy stayed within 0.05 eV at 17 of 24 sites, fell at six, by up to 0.3 eV (about 25% of r²SCAN's gap), and rose at one, by 0.4. A site then also starts from the whole cell's other minima, which lowered about one in eight, by a median of 0.3 eV and up to 1.2. Others may be missed by as much. In cells eight times as large, 20 forms with two electrons trapped beside one H were relaxed again too. Five of the nine whose filled level lay over r²SCAN's conduction edge or within 0.3 eV of it gave them to the band, but none of 11 deeper ones. With their electrons kept, their levels moved by 0.05 eV (root mean square; 3% of r²SCAN's gap). With the hydroxyl, 13 r²SCAN levels differed in VASP by 0.02 eV (2% of the gap), and 11 lay on average 0.57 eV over the RPA's, HSE06's 0.36 over, DD-PBE0's 0.04 under and HISS's 0.06 over (19, 12, 1 and 2% of G₀W₀'s gap). The correction for images puts its whole charge at the H, which by a model of two point charges lowers its level by about 0.02 eV.", "lab_check": "We found no measured thermodynamic level or formation energy of this defect in an amorphous film, so those and their trends with composition are unchecked. r²SCAN and HSE06 make H a shallow donor in crystalline ZnO, In₂O₃ and β-Ga₂O₃, as H or muonium is observed to be, while DD-PBE0 and HISS put its (+1/−1) level 0.3 eV under β-Ga₂O₃'s conduction edge. In dense amorphous InGaZnO₄ each method makes the lowest H⁺ stabler than the lowest H⁻ up to the conduction edge, in all eight cells, and in HSE06 no neutral atom was stable at any of 58 sites, as measured carriers and muons imply. A hydroxyl beside two trapped electrons, which was searched after that check, is stabler than the cell's lowest H⁺ at the edge in one of them in DD-PBE0 and HISS, and in none in r²SCAN or HSE06. With no bar set, H⁻'s filled level there (at the 50 or so sites where it stood out from the valence band) was on average 27% shallower in HSE06 than a measured state that grows with H but may be OH's, and 3 to 6% deeper in HISS and DD-PBE0. Five of hydrogen's harmonic wavenumbers in crystalline ZnO and In₂O₃ were 5.3% from measured ones in r²SCAN (root mean square, with the stretches' anharmonicity taken out), which just misses our bar of 5%. HSE06's gap of amorphous InGaZnO₄ is 21% under measured ones, and DD-PBE0's and HISS's are 8 to 9% over.", "cell": {"atoms": "In24 Ga36 Zn12 O102", "side_Å": 12.98, "film's_density_g/cm³": 5.81}, "site": "cell 7, site 98, an O that was chosen at random, apart from its cell's others", "cell's_gap_eV": {"r²SCAN": 1.61, "HSE06": 2.69, "DD-PBE0": 3.7, "HISS": 3.66, "HSE06, relaxed": 2.75}, "calculated_static_permittivity_in_the_correction": 12.9, "charges": [{"charge": "+1", "starting_structures": "58, of which 17 went to another place or bonding", "hydrogen_is": "a hydroxyl", "hydrogen": [{"nearest_O_Å": 0.993, "next_O_Å": 1.61, "between_those_O_Å": 2.6, "nearest_O's_metals": "Ga at 1.87 Å (4 O), Ga at 2.26 Å (5 O), In at 2.32 Å (6 O)", "Bader_charge_e": 0.62}], "from_the_chosen_site_Å": 2.83, "film's_change": {"furthest_move": "O by 0.78 Å", "move_over_0.5_Å": "1 O", "bonds_broken": "1 Ga–O", "bonds_made": "2 In–O and 1 Ga–O"}, "atoms_within_3.5_Å_xyz": "H 0.00 0.00 0.00; O 0.90 0.40 0.13; O -1.50 -0.58 -0.15; Zn -1.18 -0.09 1.99; Zn -1.60 1.10 -1.39; Ga 1.66 0.90 -1.50; O 0.91 -2.14 -0.77; Ga 1.88 -1.56 0.68; O 0.73 -1.19 2.18; O 0.14 1.40 -2.47; In 1.26 2.36 1.32; In -1.14 -2.70 -0.62; O -1.79 2.43 0.04; O 0.02 1.40 2.76; O 2.41 2.31 -0.52; Ga -3.38 -0.87 0.14", "H's_wavenumbers_cm⁻¹": [3093, 1167, 991], "formation_energy_eV": {"r²SCAN": -0.67, "HSE06": -0.54, "DD-PBE0": -0.14, "HISS": -0.28, "HSE06, relaxed": -0.45}, "of_which_the_images'_correction_in_r²SCAN_eV": 0.1}, {"charge": "0", "searched_without": "any start from the hydroxyl beside trapped electrons, which with one electron may be a form too, and the lowest", "starting_structures": "2, of which 1 trapped their charge elsewhere in the film and 1 gave electrons to the conduction band", "no_form": "r²SCAN found none here, and the hybrids weren't tried."}, {"charge": "−1", "searched_as": "H⁻ on metal", "starting_structures": "45, of which 6 gave electrons to the conduction band and 1 went to another place or bonding", "hydrogen_is": "H on metal", "hydrogen": [{"nearest_O_Å": 2.546, "its_metals": "Ga at 1.67 Å (3 O), Zn at 1.69 Å (3 O)", "Bader_charge_e": -0.46}], "from_the_chosen_site_Å": 1.19, "film's_change": {"furthest_move": "O by 1.45 Å", "move_over_0.5_Å": "2 O and 1 Zn", "bonds_broken": "1 Ga–O and 2 Zn–O", "bonds_made": "2 In–O, 1 Ga–O and 1 Zn–O"}, "atoms_within_3.5_Å_xyz": "H 0.00 0.00 0.00; Ga -0.42 0.02 -1.61; Zn -0.70 0.50 1.45; Ga 2.21 0.67 0.99; O 1.36 2.14 0.23; O -1.96 -0.97 -1.32; O 1.10 0.20 2.40; O 1.14 -0.06 -2.60; O -0.88 1.75 -2.07; O -1.37 -1.13 2.35; O 1.10 -2.41 1.39; O 3.16 -0.40 -0.09; O -1.54 1.99 2.30; O -3.12 1.57 -0.03", "H's_wavenumbers_cm⁻¹": [1731, 918, 675], "formation_energy_eV": {"r²SCAN": 1.14, "HSE06": 1.04, "DD-PBE0": 0.6, "HISS": 0.61, "HSE06, relaxed": 1.0}, "of_which_the_images'_correction_in_r²SCAN_eV": 0.09, "to_add_for_a_free_energy_eV": {"for its H, against 0.05 bar of H₂": {"100 °C": 0.32}}}, {"charge": "−1", "searched_as": "a hydroxyl beside two trapped electrons", "starting_structures": "100, of which 31 gave electrons to the conduction band, 3 went to another place or bonding and 9 trapped their charge elsewhere in the film", "hydrogen_is": "a hydroxyl", "hydrogen": [{"nearest_O_Å": 1.008, "next_O_Å": 1.54, "between_those_O_Å": 2.55, "nearest_O's_metals": "Ga at 2.03 Å (6 O), Zn at 2.12 Å (5 O), In at 2.20 Å (6 O)", "Bader_charge_e": 0.62}], "trapped_electrons": {"of_the_highest_filled_level": "In with 4 O has 20% (and gains 0.66 e), Ga with 3 O has 17% (and gains 0.50 e)", "closest_of_those_metals": "In–Ga at 2.51 Å, against 3.11 in the perfect film"}, "from_the_chosen_site_Å": 2.68, "film's_change": {"furthest_move": "O by 2.58 Å", "move_over_0.5_Å": "13 O, 1 Zn, 2 In and 4 Ga", "bonds_broken": "1 In–O, 3 Ga–O and 3 Zn–O", "bonds_made": "4 In–O, 5 Ga–O and 2 Zn–O"}, "atoms_within_3.5_Å_xyz": "H 0.00 0.00 0.00; O 0.78 -0.60 0.20; O -1.22 0.90 -0.26; Zn -0.88 0.33 -2.14; Zn -0.15 -1.65 1.80; In 2.08 0.82 1.28; Ga 1.90 -1.02 -1.44; Ga -2.41 0.46 1.07; O 0.21 -1.38 -2.39; O 0.79 2.47 1.06; O -2.11 -1.31 1.33; O 0.92 -0.24 2.85; In -0.60 2.93 -0.44; O 1.78 0.64 -2.38; O 3.30 0.12 -0.35; O 1.58 -2.95 -0.80; O -0.66 2.35 -2.50", "H's_wavenumbers_cm⁻¹": [2832, 1228, 1067], "trapped_electrons'_Kohn–Sham_level_eV": {"r²SCAN": -0.7, "HSE06": -1.39, "DD-PBE0": -2.31, "HISS": -2.02, "HSE06, relaxed": -1.51}, "formation_energy_eV": {"r²SCAN": 0.32, "HSE06": 0.14, "DD-PBE0": -0.29, "HISS": -0.16, "HSE06, relaxed": 0.08}, "of_which_the_images'_correction_in_r²SCAN_eV": 0.06, "relaxed_at_+1,_in_r²SCAN_at_the_lower_cutoff": {"over_the_form_given_at_+1_eV": 0.66, "film's_furthest_atom_from_its_first_place_Å": 2.74}}], "level_(+1/−1)_from_the_conduction_edge_eV": {"r²SCAN": 0.49, "HSE06": 0.34, "DD-PBE0": -0.07, "HISS": 0.06, "HSE06, relaxed": 0.26}, "that_level_with_each_form_at_−1_eV": {"searched as H⁻ on metal": {"r²SCAN": 0.9, "HSE06": 0.79, "DD-PBE0": 0.37, "HISS": 0.44, "HSE06, relaxed": 0.73}, "searched as a hydroxyl beside two trapped electrons": {"r²SCAN": 0.49, "HSE06": 0.34, "DD-PBE0": -0.07, "HISS": 0.06, "HSE06, relaxed": 0.26}}, "stable_charge_at_the_conduction_edge,_before_any_hop": {"r²SCAN": "+1", "HSE06": "+1", "DD-PBE0": "−1", "HISS": "+1", "HSE06, relaxed": "+1"}, "those_methods_agree_on_it": false, "notes": ["In the first form at −1, the film doesn't go back once the defect is undone, but in r²SCAN stays 0.95 eV over where it began.", "HSE06's relaxation of the perfect film moved an atom by 0.5 Å, so its formation energies may include a change of the film's own.", "In the second form at −1, the film doesn't go back once the defect is undone, but in r²SCAN stays 0.74 eV over where it began."], "note_on_the_runs": "A run of rough relaxations has up to four, with the time of all and the steps of the longest.", "run_times": ["rough r²SCAN relaxations of a search, in our DFT code, 19 runs (175 atoms): 177 to 608 s each on 8 vCPUs (AMD EPYC).", "relaxations with a learned potential, and not DFT, 2 runs (175 atoms): 4 to 5 s each on one shared H100.", "rough r²SCAN relaxations of a search, in our DFT code, 41 runs (174 to 175 atoms): 72 to 4,653 s each on 4 vCPUs (AMD EPYC, Intel Xeon).", "r²SCAN relaxation and single point, in our DFT code, 6 runs (174 to 175 atoms): 158 to 414 s each on 8 vCPUs (AMD EPYC, Intel Xeon).", "single points in HSE06, DD-PBE0, HISS, with the search for lower states, in our DFT code, 3 runs (175 atoms): 40 to 45 s each on one H100.", "HSE06 relaxation and single point, in our DFT code, 3 runs (175 atoms): 24 to 25 s each on one H100.", "r²SCAN force constants by finite differences, in our DFT code, 3 runs (175 atoms): 371 to 730 s each on 8 vCPUs (Intel Xeon).", "the molecule H₂ in each method, in our DFT code (2 atoms): 59 s on one H200.", "rough r²SCAN relaxations of a search, in our DFT code (174 atoms): 10 s on one H200.", "r²SCAN relaxation and single point, in our DFT code (174 atoms): 14 s on one H200.", "single points in HSE06, DD-PBE0, HISS, with the search for lower states, in our DFT code (174 atoms): 54 s on one H200.", "HSE06 relaxation and single point, in our DFT code (174 atoms): 26 s on one H200.", "single points in r²SCAN, HSE06, DD-PBE0, HISS, with the search for lower states, in our DFT code (174 atoms): 125 s on one H200.", "single points in HSE06, with the search for lower states, in our DFT code (174 atoms): 35 s on one H200."]}